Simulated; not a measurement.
{"formula": "Ba2Ca3Al5Si5", "space_group": "P-6m2", "property": "Bader charges", "method": {"name": "r²SCAN, with Bader's analysis of the density", "program": "our DFT code", "known_error": "In our tests on over 100 crystals, our DFT code's and VASP's mean charges of an element differed by 0.01 e in the median, and by about 0.3 e at most, in perchlorates, where our DFT code's match a calculation with all the electrons."}, "notes": ["Sites are numbered by element in the order of the structure's list, and are given only where an element's atoms differ by 0.05 e or more.", "A Bader charge is not an oxidation state: in a salt it's usually smaller, and in an alloy it also counts how the atoms share the space.", "Our own script averages the atoms' charges, and gives any maximum of the density on a bond between two like atoms of a non-metal or metalloid to those atoms.", "Electrons between the atoms, as in an electride, count as an atom's unless the density has a maximum there."], "values": {"mean_charges_e": {"Ba": 1.15, "Ca": 1.36, "Al": 1.16, "Si": -2.44}, "charges_of_unlike_sites_e": {"Al1": 1.19, "Al2": 1.18, "Al3": 1.13, "Si1": -2.54, "Si2": -2.38, "Si3": -2.43}, "mean_basin_volumes_Å3": {"Ba": 28.9, "Ca": 14.8, "Al": 14.6, "Si": 38.0}}, "structure": {"cell": {"a": 4.24, "c": 23.44}, "sites": [["Ba", "2g", 0, 0, 0.2018], ["Ca", "1a", 0, 0, 0], ["Ca", "2g", 0, 0, 0.4069], ["Al", "1d", "1/3", "2/3", 0.5], ["Al", "2h", "1/3", "2/3", 0.317], ["Al", "2i", "2/3", "1/3", 0.0823], ["Si", "1f", "2/3", "1/3", 0.5], ["Si", "2h", "1/3", "2/3", 0.098], ["Si", "2i", "2/3", "1/3", 0.3101]], "relaxed_in": "r²SCAN", "starting_structure": "a calculated one, made by putting other elements into a structure from the Materials Project or the Crystallography Open Database and relaxing it with the learned potential PET-OMat"}, "ground_state": {"method": "r²SCAN", "program": "our DFT code", "energy_above_hull_meV_per_atom": 0, "magnetic_order": "none"}, "run_times": {"this_property": ["Our DFT code, r²SCAN single point with Bader charges (15 atoms, 432 k-points): 15 s on 16 vCPUs (AMD EPYC)."]}}